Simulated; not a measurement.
{"formula": "MnInCr2O6", "space_group": "P1", "property": "band gap and magnetic moments under pressure", "method": {"name": "r²SCAN+U (U = 1.7 eV on Mn and 1 eV on Cr), from cells of slightly less and more volume with the shape and atoms relaxed, at 0 K", "program": "dft", "known_error": "In our tests of r²SCAN on nine mostly stiff crystals without moments, the gap's dE/d ln V was on average 1.0 eV from the measured one and its dE/dP 7 meV per GPa, though a soft crystal's error per GPa can be many times that, and those tests say nothing of a magnet's slopes."}, "notes": ["The remaining notes are on the crystal's structure and ground state.", "In our tests on oxides, the gap in r²SCAN with a U missed measured ones by 0.5 eV on average, and was about as often too wide as too narrow.", "r²SCAN+U can choose the wrong magnetic order, or give one to a crystal that really has none."], "caution": "Some of these results are doubtful; see the notes after them.", "structure": {"cell": {"a": 5.104, "b": 5.131, "c": 5.41, "alpha": 62.08, "beta": 63.43, "gamma": 61.38}, "sites": [["Mn", "1a", 0, 0, 0], ["In", "1a", 0.491, 0.4871, 0.5351], ["Cr", "1a", 0.2044, 0.2034, 0.3921], ["Cr", "1a", 0.6962, 0.6982, 0.908], ["O", "1a", 0.0674, 0.4019, 0.7084], ["O", "1a", 0.2999, 0.9269, 0.1764], ["O", "1a", 0.4313, 0.8316, 0.6691], ["O", "1a", 0.5749, 0.3242, 0.1839], ["O", "1a", 0.8312, 0.0683, 0.6983], ["O", "1a", 0.9254, 0.5991, 0.182]], "relaxed_in": "r²SCAN+U (U = 1.7 eV on Mn and 1 eV on Cr)", "starting_structure": "a calculated one from the Alexandria database"}, "values": {"gap_slope_with_pressure_meV_per_GPa": 1.2, "gap_slope_with_log_volume_eV": -0.24, "least_direct_gap_slope_with_log_volume_eV": -0.18, "log_moment_slope_with_log_volume": 0.26, "hydrostatic_bulk_modulus_GPa": 200}, "ground_state": {"method": "r²SCAN+U", "program": "dft", "energy_above_hull_meV_per_atom": 69, "band_gap_eV": 1.1, "magnetic_order": "antiferromagnetic"}, "notes_on_the_results": {"notes": ["With 2% less and more volume (steps of 0.02 in ln V), and the shape and atoms relaxed, in the same magnetic order, the pressure changes by +4.18 and −3.83 GPa, which is a bulk modulus of 200 GPa. Each 1% of volume changes a by 0.27%, b by 0.26% and c by 0.41%, and the angles too.", "The r²SCAN+U gap changes by +5 meV when squeezed and by −5 meV when stretched, so dE/d ln V is −0.24 eV and dE/dP is 1.2 meV per GPa.", "The least direct gap changes by +4 meV when squeezed and by −4 meV when stretched, so its dE/d ln V is −0.18 eV and its dE/dP is 0.9 meV per GPa.", "The integral of the spin density's size, which is 1.02 μB per atom, changes by −0.52% when squeezed and by +0.53% when stretched, so d ln m/d ln V is 0.26.", "A slope of under 1 eV in the volume is within the method's error, so even its sign is unsure."]}, "run_times": {"this_property": ["r²SCAN+U relaxation in a fixed cell, 9 runs (20 atoms, 196 k-points, spin-polarised): from 38 s (1 step) to 1.8 min (6 steps) on 16 vCPUs (AMD EPYC), summing to 12 min.", "r²SCAN+U single point with band energies, 3 runs (20 atoms, 196 k-points, bands at 90 k-points, spin-polarised): 49 to 56 s each on 16 vCPUs (AMD EPYC), summing to 2.6 min.", "Together these used 3.9 vCPU-hours."]}}